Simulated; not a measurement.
{"formula": "LaBi", "space_group": "Fm-3m", "property": "band gap", "method": {"name": "HSE06, without phonons or spin–orbit coupling, but for the values that name the coupling", "program": "dft", "known_error": "In our tests HSE06 closed several narrow gaps, of up to 0.3 eV, and an optical one of 0.75 eV. A zero can also be false where the real crystal has a lower symmetry."}, "structure": {"cell": {"a": 6.626}, "sites": [["La", "4a", 0, 0, 0], ["Bi", "4b", 0.5, 0.5, 0.5]], "relaxed_in": "r²SCAN+rVV10", "starting_structure": "a calculated one from the Materials Project"}, "values": {"band_gap_eV": 0.0, "band_gap_with_spin_orbit_eV": 0.0}, "measured": ["Measured: band gap 0 eV (NaCl type, a metal, no gap)."], "ground_state": {"method": "r²SCAN+rVV10", "program": "dft", "energy_above_hull_meV_per_atom": 0, "band_gap_eV": 0.0, "band_gap_with_spin_orbit_eV": 0.0, "magnetic_order": "none"}, "notes_on_the_results": {"notes": ["The valence and conduction bands overlap, by at least 0.42 eV.", "When HSE06 is made self-consistent with spin–orbit coupling, any gap is still under 0.05 eV.", "The remaining notes are on the crystal's structure and ground state.", "Spin–orbit coupling takes the ground state's density of states at the Fermi level from 0.08 to 0.16 per eV per atom."]}, "run_times": {"this_property": ["HSE06 single point (2 atoms, 6×6×6 k-mesh): 6 s on 16 vCPUs (Intel Xeon).", "HSE06+SOC single point with band energies (2 atoms, 6×6×6 k-mesh, bands at 1 k-point): 40 s on 16 vCPUs (AMD EPYC).", "Together these used 12 vCPU-minutes."]}}